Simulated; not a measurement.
{"formula": "C15H19AuClN3O", "space_group": "P-1", "property": "electric field gradients and quadrupole couplings", "method": {"name": "r²SCAN+rVV10", "program": "dft", "known_error": "These runs use's own PAW data, which differ from the ground state's."}, "notes": ["The gradients are for atoms at rest. Vzz is the tensor's principal value of largest size. A coupling is the size of eQVzz/h, for the isotope's tabulated quadrupole moment Q (Stone, IAEA, INDC(NDS)-0833, 2021). A site's number counts its element's sites in the structure's order.", "Spin–orbit coupling is left out, which can move the gradients at and beside Au. In our tests it moved some heavy elements' by next to nothing, and Bi's in Bi₂Se₃ by over half.", "Our tests had no ²H, and no ¹⁴N in a molecule. Where water or a CH₃, NH₃ or NH₄ group turns, a measured coupling is an average, and can be far smaller.", "The remaining notes are on the crystal's structure and ground state.", "In a crystal of molecules, the gap in r²SCAN+rVV10 was typically 35 to 45% narrower than by G₀W₀ in our tests.", "With spin–orbit coupling a gap in r²SCAN+rVV10 is usually too narrow, so it needn't be nearer the real one than the gap without."], "caution": "Some of these results are doubtful; see the notes after them.", "values": {"sites": {"N1": {"Vzz_1e21_V_per_m2": -5.88, "asymmetry": 0.9, "isotope": "14N", "quadrupole_coupling_size_MHz": 2.91, "highest_NQR_line_MHz": 2.83}, "N2": {"Vzz_1e21_V_per_m2": -8.18, "asymmetry": 0.89, "isotope": "14N", "quadrupole_coupling_size_MHz": 4.04, "highest_NQR_line_MHz": 3.93}, "N3": {"Vzz_1e21_V_per_m2": -4.56, "asymmetry": 0.07, "isotope": "14N", "quadrupole_coupling_size_MHz": 2.25, "highest_NQR_line_MHz": 1.73}, "H1": {"Vzz_1e21_V_per_m2": 2.61, "asymmetry": 0.03, "isotope": "2H", "quadrupole_coupling_size_MHz": 0.18, "highest_NQR_line_MHz": 0.137}, "H2": {"Vzz_1e21_V_per_m2": 2.59, "asymmetry": 0.03, "isotope": "2H", "quadrupole_coupling_size_MHz": 0.179, "highest_NQR_line_MHz": 0.136}, "H3": {"Vzz_1e21_V_per_m2": 2.43, "asymmetry": 0.06, "isotope": "2H", "quadrupole_coupling_size_MHz": 0.168, "highest_NQR_line_MHz": 0.129}, "H4": {"Vzz_1e21_V_per_m2": 2.57, "asymmetry": 0.02, "isotope": "2H", "quadrupole_coupling_size_MHz": 0.177, "highest_NQR_line_MHz": 0.134}, "H5": {"Vzz_1e21_V_per_m2": 2.74, "asymmetry": 0.04, "isotope": "2H", "quadrupole_coupling_size_MHz": 0.189, "highest_NQR_line_MHz": 0.144}, "H6": {"Vzz_1e21_V_per_m2": 2.65, "asymmetry": 0.01, "isotope": "2H", "quadrupole_coupling_size_MHz": 0.183, "highest_NQR_line_MHz": 0.138}, "H7": {"Vzz_1e21_V_per_m2": 2.77, "asymmetry": 0.06, "isotope": "2H", "quadrupole_coupling_size_MHz": 0.192, "highest_NQR_line_MHz": 0.147}, "H8": {"Vzz_1e21_V_per_m2": 3.37, "asymmetry": 0.16, "isotope": "2H", "quadrupole_coupling_size_MHz": 0.233, "highest_NQR_line_MHz": 0.184}, "H9": {"Vzz_1e21_V_per_m2": 2.71, "asymmetry": 0.06, "isotope": "2H", "quadrupole_coupling_size_MHz": 0.188, "highest_NQR_line_MHz": 0.144}, "H10": {"Vzz_1e21_V_per_m2": 2.76, "asymmetry": 0.07, "isotope": "2H", "quadrupole_coupling_size_MHz": 0.191, "highest_NQR_line_MHz": 0.147}, "H11": {"Vzz_1e21_V_per_m2": 2.42, "asymmetry": 0.07, "isotope": "2H", "quadrupole_coupling_size_MHz": 0.168, "highest_NQR_line_MHz": 0.128}, "H12": {"Vzz_1e21_V_per_m2": 2.57, "asymmetry": 0.09, "isotope": "2H", "quadrupole_coupling_size_MHz": 0.177, "highest_NQR_line_MHz": 0.137}, "H13": {"Vzz_1e21_V_per_m2": 2.8, "asymmetry": 0.08, "isotope": "2H", "quadrupole_coupling_size_MHz": 0.193, "highest_NQR_line_MHz": 0.149}, "H14": {"Vzz_1e21_V_per_m2": 2.56, "asymmetry": 0.02, "isotope": "2H", "quadrupole_coupling_size_MHz": 0.177, "highest_NQR_line_MHz": 0.134}, "H15": {"Vzz_1e21_V_per_m2": 2.67, "asymmetry": 0.01, "isotope": "2H", "quadrupole_coupling_size_MHz": 0.184, "highest_NQR_line_MHz": 0.139}, "H16": {"Vzz_1e21_V_per_m2": 2.67, "asymmetry": 0.01, "isotope": "2H", "quadrupole_coupling_size_MHz": 0.185, "highest_NQR_line_MHz": 0.139}, "H17": {"Vzz_1e21_V_per_m2": 2.48, "asymmetry": 0.09, "isotope": "2H", "quadrupole_coupling_size_MHz": 0.172, "highest_NQR_line_MHz": 0.132}, "H18": {"Vzz_1e21_V_per_m2": 2.53, "asymmetry": 0.09, "isotope": "2H", "quadrupole_coupling_size_MHz": 0.175, "highest_NQR_line_MHz": 0.135}, "H19": {"Vzz_1e21_V_per_m2": 2.55, "asymmetry": 0.02, "isotope": "2H", "quadrupole_coupling_size_MHz": 0.176, "highest_NQR_line_MHz": 0.133}, "Au": {"Vzz_1e21_V_per_m2": -65.7, "asymmetry": 0.01, "Vzz_axis": "towards a neighbouring C", "isotope": "197Au", "quadrupole_coupling_size_MHz": 869, "highest_NQR_line_MHz": 435}, "C1": {"Vzz_1e21_V_per_m2": -3.44, "asymmetry": 0.55}, "C2": {"Vzz_1e21_V_per_m2": 0.93, "asymmetry": 0.33}, "C3": {"Vzz_1e21_V_per_m2": 3.86, "asymmetry": 0.13}, "C4": {"Vzz_1e21_V_per_m2": 3.42, "asymmetry": 0.19}, "C5": {"Vzz_1e21_V_per_m2": 3.29, "asymmetry": 0.06}, "C6": {"Vzz_1e21_V_per_m2": 3.17, "asymmetry": 0.19}, "C7": {"Vzz_1e21_V_per_m2": 3.32, "asymmetry": 0.11}, "C8": {"Vzz_1e21_V_per_m2": 2.86, "asymmetry": 0.24}, "C9": {"Vzz_1e21_V_per_m2": -0.65, "asymmetry": 1.0}, "C10": {"Vzz_1e21_V_per_m2": 2.89, "asymmetry": 0.22}, "C11": {"Vzz_1e21_V_per_m2": 2.63, "asymmetry": 0.64}, "C12": {"Vzz_1e21_V_per_m2": 3.78, "asymmetry": 0.24}, "C13": {"Vzz_1e21_V_per_m2": -2.85, "asymmetry": 0.43}, "C14": {"Vzz_1e21_V_per_m2": -0.62, "asymmetry": 0.78}, "C15": {"Vzz_1e21_V_per_m2": -0.45, "asymmetry": 0.98}, "O": {"Vzz_1e21_V_per_m2": -16.0, "asymmetry": 0.95, "isotope": "17O", "quadrupole_coupling_size_MHz": 9.9, "highest_NQR_line_MHz": 2.64}, "Cl": {"Vzz_1e21_V_per_m2": 15.4, "asymmetry": 0.05, "isotope": "35Cl", "quadrupole_coupling_size_MHz": 30.4, "highest_NQR_line_MHz": 15.2}}}, "structure": {"cell": {"a": 6.881, "b": 10.792, "c": 11.099, "alpha": 116.12, "beta": 97.17, "gamma": 90.01}, "sites": [["N", "2i", 0.0234, 0.2859, 0.2489], ["N", "2i", 0.1952, 0.3605, 0.3182], ["N", "2i", 0.2255, 0.1394, 0.2545], ["H", "2i", 0.0468, 0.4775, 0.1633], ["H", "2i", 0.0502, 0.6775, 0.9746], ["H", "2i", 0.0765, 0.4553, 0.6021], ["H", "2i", 0.1816, 0.3208, 0.7339], ["H", "2i", 0.2004, 0.8215, 0.5954], ["H", "2i", 0.2063, 0.4678, 0.9822], ["H", "2i", 0.2133, 0.6584, 0.3564], ["H", "2i", 0.2402, 0.5211, 0.4819], ["H", "2i", 0.2316, 0.0745, 0.6684], ["H", "2i", 0.2562, 0.7468, 0.1889], ["H", "2i", 0.2621, 0.7241, 0.8338], ["H", "2i", 0.2652, 0.9344, 0.1303], ["H", "2i", 0.2796, 0.1623, 0.503], ["H", "2i", 0.3807, 0.5815, 0.9723], ["H", "2i", 0.4152, 0.3763, 0.6035], ["H", "2i", 0.4252, 0.3384, 0.8107], ["H", "2i", 0.4691, 0.2908, 0.3633], ["H", "2i", 0.4734, 0.0302, 0.2408], ["H", "2i", 0.4962, 0.5305, 0.7488], ["Au", "2i", 0.16, 0.006, 0.893], ["C", "2i", 0.0365, 0.15, 0.2079], ["C", "2i", 0.0872, 0.5903, 0.8836], ["C", "2i", 0.1414, 0.6444, 0.7851], ["C", "2i", 0.2025, 0.5301, 0.6572], ["C", "2i", 0.2211, 0.8609, 0.5231], ["C", "2i", 0.2276, 0.7689, 0.3883], ["C", "2i", 0.2389, 0.0024, 0.5635], ["C", "2i", 0.2518, 0.8183, 0.2943], ["C", "2i", 0.2517, 0.5107, 0.9166], ["C", "2i", 0.2651, 0.0517, 0.4701], ["C", "2i", 0.2726, 0.9601, 0.335], ["C", "2i", 0.3154, 0.0108, 0.2341], ["C", "2i", 0.3161, 0.2676, 0.3191], ["C", "2i", 0.3078, 0.3955, 0.787], ["C", "2i", 0.3697, 0.4563, 0.696], ["O", "2i", 0.2564, 0.5925, 0.5757], ["Cl", "2i", 0.38, 0.1942, 0.0016]], "relaxed_in": "r²SCAN+rVV10", "starting_structure": "a measured one from the Crystallography Open Database"}, "ground_state": {"method": "r²SCAN+rVV10", "program": "dft", "energy_above_hull_meV_per_atom": 184, "magnetic_order": "none"}, "notes_on_the_results": {"notes": ["By Löwdin's projections in the DFT code, Au's d orbitals hold 9.57 electrons, and dxy + dx²−y² − (dxz + dyz)/2 − dz² is +0.34, with z along the axis of Vzz. These counts move charge from anions to cations, so they compare only between sites with like neighbours, and to about 0.03 electron. A positive imbalance makes Vzz more positive, but uneven p orbitals, which aren't counted, often outweigh it.", "The gradient at Au is less sure than the known error says. Those of linear gold(I) were 11 to 38% too small, and those of square-planar gold(III) up to 1.9 mm/s off, most of all where the measured one is near zero.", "Where the asymmetry is near 1, Vzz's sign and axis say little."]}, "run_times": {"this_property": ["r²SCAN+rVV10 single point with electric field gradients (80 atoms, 72 k-points): 2.3 min on 4 vCPUs (Intel Xeon).", "r²SCAN+rVV10 single point (80 atoms, 72 k-points): 48 s on 16 vCPUs (AMD EPYC).", "Together these used 22 vCPU-minutes."]}}